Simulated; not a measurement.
{"formula": "Cd3As2", "space_group": "I4_1/acd", "property": "relaxed structure and ground state", "method": {"name": "r²SCAN+D4", "program": "dft", "in_general": "The crystal is relaxed with density functional theory in a plane-wave PAW code, using r²SCAN+D4, with spin. That is r²SCAN, a meta-GGA functional, with the D4 correction for dispersion forces. DFT starts from a learned potential's guess (PET-MAD or PET-OMat) where that lies near the starting structure, and from the starting structure too where the guess goes far. A few collinear magnetic orders are tried wherever a moment survives, and the relaxation keeps the starting symmetry unless such an order lowers it. All this is at 0 K, for perfectly ordered crystals, without zero-point energy, spin–orbit coupling or a Hubbard U. D4 adds an attraction between pairs of atoms, whose strength goes by their elements, their numbers of neighbours and their estimated charges, and a term for triples. For many elements the pairs' strength can change abruptly with the number of neighbours, which put steps of up to 40 meV per atom in the energies of their measured crystals as we scaled the cells. Such steps turned up with Be, Na, Mg, K, Ca, Cr, Mn, Fe, Co, Ni, Rb, Sr, Tc, Ru, Pd, In, Sn, Cs, Ba, Eu, Re, Os, Tl and Pb, though seldom with some of them. Smaller ones, of up to about 7 meV per atom, also turned up with some of the other elements, most often Mo and W."}, "structure": {"origin_choice": 2, "cell": {"a": 12.668, "c": 25.518}, "sites": [["Cd", "32g", 0.1071, 0.1387, 0.3225], ["Cd", "32g", 0.1186, 0.1057, 0.0627], ["Cd", "32g", 0.1197, 0.11, 0.6976], ["As", "16d", 0, 0.25, 0.2504], ["As", "16e", 0.2387, 0, 0.25], ["As", "32g", 0.0082, 0.004, 0.6269]], "relaxed_in": "r²SCAN+D4", "starting_structure": "a measured one from the Crystallography Open Database", "before_relaxation": {"space_group": "I4_1/acd", "origin_choice": 2, "cell": {"a": 12.633, "c": 25.427}, "sites": [["Cd", "32g", 0.1078, 0.1383, 0.3225], ["Cd", "32g", 0.1188, 0.1061, 0.0625], ["Cd", "32g", 0.1196, 0.1105, 0.6975], ["As", "16d", 0, 0.25, 0.2507], ["As", "16e", 0.2392, 0, 0.25], ["As", "32g", 0.0079, 0.004, 0.6268]]}}, "values": {"volume_Å3_per_atom": 25.6, "density_g_per_cm3": 6.32, "formation_energy_eV_per_atom": -0.169, "band_gap_eV": 0.0, "magnetic_order": "none"}, "measured": ["Measured at 100 K: a = 12.633 Å and c = 25.427 Å (Ali et al., Inorganic Chemistry, 2014; COD 4337945). The relaxed volume is 0.9% larger. In the measured cell, the relaxed fractional coordinates put every atom within 0.01 Å of its measured place."], "notes_on_the_results": {"notes": ["Relaxed Cd₃As₂: space group I4_1/acd, 80 atoms in the primitive cell, 25.60 Å³ per atom, 6.32 g/cm³", "Neighbours: Cd1 has 4 As (2 at 2.66, 1 at 2.69 and 1 at 3.05 Å) [CdAs₄ tetrahedron, uneven bonds, angles 99 to 118°]. Cd2 has 4 As at 2.60 to 2.95 Å and 5 Cd at 3.21 to 3.49 Å [CdAs₄ tetrahedron, uneven bonds, angles 99 to 123°]. Cd3 has 4 As at 2.64 to 3.00 Å and 2 Cd at 3.30 and 3.37 Å [CdAs₄ tetrahedron, uneven bonds, angles 98 to 119°]. As1 has 6 Cd (4 at 2.69 and 2 at 2.86 Å). As2 has 6 Cd (2 at 2.60, 2 at 2.64 and 2 at 3.05 Å). As3 has 6 Cd at 2.63 to 3.00 Å.", "Formation energy: −0.169 eV per atom, from hcp Cd (space group P6_3/mmc) and grey As (space group R-3m).", "Magnetism: no moments. No lower state came from starting with parallel spins.", "Band gap (r²SCAN+D4): none, or under 0.05 eV, as the valence and conduction bands touch or nearly do. They are at most 0.01 eV apart, and the search goes no further. The density of states at the Fermi level, averaged over about 0.1 eV, is under 0.02 per eV per atom."]}, "run_times": {"this_calculation": ["The learned potential PET-MAD, first guess at the structure, which DFT may not use (80 atoms): 16 s on 4 vCPUs (AMD EPYC).", "r²SCAN+D4 single point, 5 runs (80 atoms): from 52 s (16 k-points, light settings) to 93 s (75 k-points) on 16 vCPUs, summing to 5.5 min.", "r²SCAN+D4 relaxation (80 atoms, 3×3×3 k-mesh, 5 steps): 5.4 min on 16 vCPUs (Intel Xeon).", "r²SCAN+D4 single point with band energies, 2 runs (80 atoms, 3×3×3 k-mesh): 62 s (bands at 3 k-points) and 2.7 min (bands at 40 k-points) on 16 vCPUs (AMD EPYC).", "Together these used 3.9 vCPU-hours."]}}